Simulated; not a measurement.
{"formula": "RuO2", "space_group": "P4_2/mnm", "property": "dilute substitutional solute", "of": {"solute": "Ir"}, "method": {"name": "r²SCAN supercell, relaxed in a fixed cell and corrected for its strain", "program": "dft", "known_error": "In pure non-magnetic metals, plain r²SCAN missed 22 measured heats of solution by 0.13 eV on average and up to 0.5, 32 changes of volume by 0.6 Å³ and up to 3.8, with transition metals' the worst, and 18 bindings with a vacancy by 0.07 eV and up to 0.2, and all three heats at saturation were 0.3 to 0.7 eV too high; no compound was checked; no magnet was checked in this functional."}, "notes": ["One atom of Ir took the place of one of Ru or O in an antiferromagnetic supercell of 72 atoms that repeats every 9.3 Å, and the atoms were relaxed in the fixed cell. Each of two unlike sites was calculated.", "No site between the atoms was calculated. Each relaxation kept its starting symmetry, so a lower form with less would have been missed. Zero-point motion and the entropy of vibrations are left out.", "The remaining notes are on the crystal's structure and ground state.", "Without a U, r²SCAN can turn an insulating oxide or halide with moments into a metal.", "r²SCAN can give a metal moments that are too large, or that the real one lacks, and can choose the wrong order."], "caution": "The crystal's structure or ground state is in some doubt; see the notes after the results.", "values": {"replaces": "Ru", "heat_of_solution_from_its_element_eV": -0.71, "chemical_potential_of_the_replaced_atom_for_that_heat_from_its_element_eV": -1.38, "heat_of_solution_at_saturation_eV": 0.02, "change_of_volume_Å3_per_solute_atom": 0.4, "solute_moment_μB": 0.3}, "structure": {"cell": {"a": 4.497, "c": 3.111}, "sites": [["Ru", "2a", 0, 0, 0], ["O", "4f", 0.3045, 0.3045, 0]], "relaxed_in": "r²SCAN", "starting_structure": "a measured one from the Crystallography Open Database"}, "ground_state": {"method": "r²SCAN", "program": "dft", "energy_above_hull_meV_per_atom": 0, "magnetic_order": "antiferromagnetic"}, "notes_on_the_results": {"notes": ["Its heat of solution on Ru is −0.71 eV, counted from fcc Ir (space group Fm-3m), so dissolving it gives off heat. That is for the growth of the host that favours the solute most, with a chemical potential, counted from the element at 0 K, of −1.38 eV for Ru, in equilibrium with O₂ gas at 1000 K and 1 bar. It would be 4.59 eV on O, in the growth that favours each. At saturation the heat on Ru is 0.02 eV, with chemical potentials, counted from the elements at 0 K, of −0.73 eV for Ir and −1.38 eV for Ru, in equilibrium with solid Ru₂IrO₆ from our own calculations. With little or no cost even then, it may dissolve far beyond the dilute limit, or form a compound that isn't listed.", "Relaxing moves the nearest atoms: 6 O by under 0.01 Å on average. By the cell's stress and the host's bulk modulus, each atom of Ir would swell the crystal by 0.4 Å³, or 3% of a mean atom's volume. The Ir has a moment of 0.26 μB. A real solute's may fluctuate or be screened, which this calculation can't show, and its size and heat depend on it.", "The remaining notes are on the crystal's structure and ground state.", "The ground state leaves out spin–orbit coupling, which is strong on Ru, and can change or remove the moments, and with them the order and any gap."]}, "run_times": {"this_property": ["Choice of a supercell: 2 s on 16 vCPUs (AMD EPYC).", "r²SCAN single point, 8 runs (spin-polarised): from 39 s (6 atoms, 2,520 k-points) to 7.8 min (72 atoms, 210 k-points) on 16 vCPUs, summing to 16 min.", "r²SCAN single point (72 atoms, 210 k-points, spin-polarised): 9.1 min on 32 vCPUs (AMD EPYC).", "r²SCAN relaxation in a fixed cell, 4 runs (72 atoms, 3×3×3 k-mesh, spin-polarised): from 86 s (4 steps) to 7.2 min (15 steps) on 16 vCPUs (AMD EPYC), summing to 13 min.", "Together these used 13 vCPU-hours.", "Its runs, timed or not, include those on the perfect crystal, but not any shared ones behind its elements' energies and its competing phases."]}}